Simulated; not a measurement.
{"formula": "CoRuAl2", "space_group": "P4/mmm", "property": "plasma frequency and Fermi velocity", "method": {"name": "r²SCAN", "program": "The DFT code and BoltzTraP2 26.3.1", "known_error": "In our tests on 28 metals, its plasma frequencies missed the measured ones by 13% in the median and were mostly too high, most of all in the magnets Fe and FeSn, at 1.7 and 2.6 times the measured."}, "notes": ["BoltzTraP2 interpolated the bands from 16647 irreducible k-points. The sums over the Fermi surface are at 300 K, without spin–orbit coupling. The plasma frequency is Drude's, unscreened. All electrons are taken to have one mean free path λ, which isn't calculated. Correlations that make electrons heavier are left out.", "These are the figures of the magnetic order that is given, and can change much with that order.", "The remaining notes are on the crystal's structure and ground state.", "r²SCAN puts the magnetic metals Cr, Fe and Co too low in energy beside many of their compounds, so one that has been made can seem unstable, most of all where that element is among its competing phases."], "caution": "The crystal's structure or ground state is in some doubt; see the notes after the results.", "values": {"plasma_frequency_eV": 4.76, "rms_fermi_velocity_1e5_m_per_s": 4.69, "resistivity_times_mean_free_path_1e-16_ohm_m2": 11.5, "lowest_plasma_frequency_eV": 4.23, "highest_plasma_frequency_eV": 5.0, "resistivity_times_mean_free_path_along_best_axis_1e-16_ohm_m2": 10.4, "resistivity_times_mean_free_path_along_worst_axis_1e-16_ohm_m2": 14.8}, "structure": {"cell": {"a": 2.928, "c": 5.797}, "sites": [["Co", "1a", 0, 0, 0], ["Ru", "1b", 0, 0, 0.5], ["Al", "2h", 0.5, 0.5, 0.2423]], "relaxed_in": "r²SCAN", "starting_structure": "a calculated one from the Open Quantum Materials Database"}, "ground_state": {"method": "r²SCAN", "program": "dft", "energy_above_hull_meV_per_atom": 27, "magnetic_order": "antiferromagnetic"}, "notes_on_the_results": {"notes": ["The plasma frequency is 5.00 eV in the ab plane and 4.23 along c, with a root mean square of 4.76. On their own k-mesh, these sums have 0.49 states per eV and atom at the Fermi level.", "The resistivity times λ is 10.4 × 10⁻¹⁶ Ω m² in the ab plane and 14.8 along c, with a harmonic mean of 11.5.", "The remaining notes are on the crystal's structure and ground state.", "The crystal lies 27 meV per atom above another structure of this formula, one from the Materials Project in space group Fm-3m.", "DFT often gives a metal weak moments that the real one lacks, so this one's may not be real.", "In its magnetic order, a distortion strains the crystal by up to 0.7%, which is averaged out in the structure that is given."]}, "run_times": {"this_property": ["r²SCAN single point with band energies, 37 runs (8 atoms, 2,048 k-points, spin-polarised): from 20 s (bands at 883 k-points) to 97 s (bands at 876 k-points) on 16 vCPUs, summing to 30 min.", "BoltzTraP2, band interpolation and Boltzmann transport, 4 runs (8 atoms): from 13 s (12 bands, 129 irreducible k-points) to 40 s (14 bands, 2,192 irreducible k-points) on 4 vCPUs (AMD EPYC), summing to 87 s.", "BoltzTraP2, band interpolation and Boltzmann transport, 2 runs (8 atoms, 14 bands): 2.0 min (6,182 irreducible k-points) and 17 min (16,647 irreducible k-points) on 32 vCPUs.", "Together these used 18 vCPU-hours."]}}